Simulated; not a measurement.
{"series": "Responses to fields and strains: Al0.67Sc0.33N with n Zn on cation sites and n O on anion sites, in a cell of 48 formula units, stress-free", "what_changes": "the number n", "about": "These values are gathered from the members' own records, and the series may have further members that aren't given here. A pair of members is compared in the methods that have both. The methods disagree on it if two put it in opposite orders, each by more than any stated margin, and it's otherwise too close to tell if one is within that margin. Signs are counted likewise. A percentage is null where the mean size is within the margin. Agreement between methods doesn't show that they're right.", "quantities": [{"quantity": "the wurtzite phase's static permittivity along c", "methods_and_checks": ["DFT, for one domain at 0 K, from structures that the learned potential PET-MAD proposed. Each functional has its own relaxations. Against measurements, the static permittivity of stress-free cells in r²SCAN+rVV10 had errors of −35 to +15% (9 values) in AlN and its alloys."], "members": [{"member": "n = 0 (Al32Sc16N48)", "r²SCAN+rVV10": 12.93, "r²SCAN": 12.89, "PBEsol": 13.91, "LDA": 13.76, "HSE06": 12.78}, {"member": "n = 1 (Al31Sc16ZnN47O)", "r²SCAN+rVV10": 13.87, "r²SCAN": 13.74, "PBEsol": 15.07, "LDA": 14.97, "HSE06": 13.75}, {"member": "n = 2 (Al30Sc16Zn2N46O2)", "r²SCAN+rVV10": 14.38, "r²SCAN": 14.29, "PBEsol": 15.61, "LDA": 15.44, "HSE06": 14.29}, {"member": "n = 4 (Al28Sc16Zn4N44O4)", "r²SCAN+rVV10": 16.09, "r²SCAN": 16.22, "PBEsol": 17.4, "LDA": 16.97, "HSE06": 16.13}], "agreement": {"margin": 0.05, "all methods": {"on_each_member's_sign": {"agree": 4, "disagree": 0}, "on_each_pair's_order": {"agree": 6, "disagree": 0}}, "r²SCAN against r²SCAN+rVV10": {"on_each_member's_sign": {"agree": 4, "disagree": 0}, "on_each_pair's_order": {"agree": 6, "disagree": 0}, "mean_difference": -0.0325, "mean_absolute_difference_as_percent_of_the_mean_size": 0.7, "mean_absolute_difference_in_changes_between_members_as_percent_of_their_mean_size": 8.3}, "PBEsol against r²SCAN+rVV10": {"on_each_member's_sign": {"agree": 4, "disagree": 0}, "on_each_pair's_order": {"agree": 6, "disagree": 0}, "mean_difference": 1.18, "mean_absolute_difference_as_percent_of_the_mean_size": 8.2, "mean_absolute_difference_in_changes_between_members_as_percent_of_their_mean_size": 10.2}, "LDA against r²SCAN+rVV10": {"on_each_member's_sign": {"agree": 4, "disagree": 0}, "on_each_pair's_order": {"agree": 6, "disagree": 0}, "mean_difference": 0.967, "mean_absolute_difference_as_percent_of_the_mean_size": 6.8, "mean_absolute_difference_in_changes_between_members_as_percent_of_their_mean_size": 9.9}, "HSE06 against r²SCAN+rVV10": {"on_each_member's_sign": {"agree": 4, "disagree": 0}, "on_each_pair's_order": {"agree": 6, "disagree": 0}, "mean_difference": -0.08, "mean_absolute_difference_as_percent_of_the_mean_size": 0.7, "mean_absolute_difference_in_changes_between_members_as_percent_of_their_mean_size": 6.0}}}, {"quantity": "the wurtzite phase's e33, in C/m²", "methods_and_checks": ["DFT, for one domain at 0 K, from structures that the learned potential PET-MAD proposed. Each functional has its own relaxations. Against measurements, the constants e of stress-free cells in r²SCAN+rVV10 had errors of −13 to +24% (14 values) in AlN and its alloys."], "members": [{"member": "n = 0 (Al32Sc16N48)", "r²SCAN+rVV10": 2.52, "r²SCAN": 2.41, "PBEsol": 2.69, "LDA": 2.85, "HSE06": 2.53}, {"member": "n = 1 (Al31Sc16ZnN47O)", "r²SCAN+rVV10": 2.79, "r²SCAN": 2.65, "PBEsol": 2.98, "LDA": 3.18, "HSE06": 2.8}, {"member": "n = 2 (Al30Sc16Zn2N46O2)", "r²SCAN+rVV10": 2.89, "r²SCAN": 2.77, "PBEsol": 3.08, "LDA": 3.25, "HSE06": 2.91}, {"member": "n = 4 (Al28Sc16Zn4N44O4)", "r²SCAN+rVV10": 2.96, "r²SCAN": 2.88, "PBEsol": 3.13, "LDA": 3.27, "HSE06": 2.98}], "agreement": {"margin": 0.015, "all methods": {"on_each_member's_sign": {"agree": 4, "disagree": 0}, "on_each_pair's_order": {"agree": 6, "disagree": 0}}, "r²SCAN against r²SCAN+rVV10": {"on_each_member's_sign": {"agree": 4, "disagree": 0}, "on_each_pair's_order": {"agree": 6, "disagree": 0}, "mean_difference": -0.113, "mean_absolute_difference_as_percent_of_the_mean_size": 4.0, "mean_absolute_difference_in_changes_between_members_as_percent_of_their_mean_size": 13.4}, "PBEsol against r²SCAN+rVV10": {"on_each_member's_sign": {"agree": 4, "disagree": 0}, "on_each_pair's_order": {"agree": 6, "disagree": 0}, "mean_difference": 0.18, "mean_absolute_difference_as_percent_of_the_mean_size": 6.5, "mean_absolute_difference_in_changes_between_members_as_percent_of_their_mean_size": 5.6}, "LDA against r²SCAN+rVV10": {"on_each_member's_sign": {"agree": 4, "disagree": 0}, "on_each_pair's_order": {"agree": 6, "disagree": 0}, "mean_difference": 0.348, "mean_absolute_difference_as_percent_of_the_mean_size": 12.5, "mean_absolute_difference_in_changes_between_members_as_percent_of_their_mean_size": 19.0}, "HSE06 against r²SCAN+rVV10": {"on_each_member's_sign": {"agree": 4, "disagree": 0}, "on_each_pair's_order": {"agree": 6, "disagree": 0}, "mean_difference": 0.015, "mean_absolute_difference_as_percent_of_the_mean_size": 0.5, "mean_absolute_difference_in_changes_between_members_as_percent_of_their_mean_size": 2.8}}}, {"quantity": "the wurtzite phase's d33 with its plane clamped, in pm/V", "methods_and_checks": ["DFT, for one domain at 0 K, from structures that the learned potential PET-MAD proposed. Each functional has its own relaxations. Against measurements, the constants d of stress-free cells in r²SCAN+rVV10 had errors of −22 to +28% (9 values) in AlN and its alloys."], "members": [{"member": "n = 0 (Al32Sc16N48)", "r²SCAN+rVV10": 12.06, "r²SCAN": 11.32, "PBEsol": 14.52, "LDA": 15.29, "HSE06": 12.17}, {"member": "n = 1 (Al31Sc16ZnN47O)", "r²SCAN+rVV10": 14.21, "r²SCAN": 13.2, "PBEsol": 17.31, "LDA": 18.27, "HSE06": 14.41}, {"member": "n = 2 (Al30Sc16Zn2N46O2)", "r²SCAN+rVV10": 15.12, "r²SCAN": 14.26, "PBEsol": 18.33, "LDA": 18.93, "HSE06": 15.51}, {"member": "n = 4 (Al28Sc16Zn4N44O4)", "r²SCAN+rVV10": 16.0, "r²SCAN": 15.53, "PBEsol": 19.06, "LDA": 19.11, "HSE06": 16.49}], "agreement": {"margin": 0.05, "all methods": {"on_each_member's_sign": {"agree": 4, "disagree": 0}, "on_each_pair's_order": {"agree": 6, "disagree": 0}}, "r²SCAN against r²SCAN+rVV10": {"on_each_member's_sign": {"agree": 4, "disagree": 0}, "on_each_pair's_order": {"agree": 6, "disagree": 0}, "mean_difference": -0.77, "mean_absolute_difference_as_percent_of_the_mean_size": 5.4, "mean_absolute_difference_in_changes_between_members_as_percent_of_their_mean_size": 13.7}, "PBEsol against r²SCAN+rVV10": {"on_each_member's_sign": {"agree": 4, "disagree": 0}, "on_each_pair's_order": {"agree": 6, "disagree": 0}, "mean_difference": 2.96, "mean_absolute_difference_as_percent_of_the_mean_size": 20.6, "mean_absolute_difference_in_changes_between_members_as_percent_of_their_mean_size": 18.0}, "LDA against r²SCAN+rVV10": {"on_each_member's_sign": {"agree": 4, "disagree": 0}, "on_each_pair's_order": {"agree": 6, "disagree": 0}, "mean_difference": 3.55, "mean_absolute_difference_as_percent_of_the_mean_size": 24.8, "mean_absolute_difference_in_changes_between_members_as_percent_of_their_mean_size": 26.9}, "HSE06 against r²SCAN+rVV10": {"on_each_member's_sign": {"agree": 4, "disagree": 0}, "on_each_pair's_order": {"agree": 6, "disagree": 0}, "mean_difference": 0.297, "mean_absolute_difference_as_percent_of_the_mean_size": 2.1, "mean_absolute_difference_in_changes_between_members_as_percent_of_their_mean_size": 10.4}}}, {"quantity": "the wurtzite phase's thickness coupling kt², in %", "methods_and_checks": ["DFT, for one domain at 0 K, from structures that the learned potential PET-MAD proposed. Each functional has its own relaxations. Against measurements, the coupling of stress-free cells in r²SCAN+rVV10 had errors of −4 to +94% (7 values) in AlN and its alloys."], "members": [{"member": "n = 0 (Al32Sc16N48)", "r²SCAN+rVV10": 21.0, "r²SCAN": 19.3, "PBEsol": 24.0, "LDA": 26.4, "HSE06": 21.4}, {"member": "n = 1 (Al31Sc16ZnN47O)", "r²SCAN+rVV10": 24.4, "r²SCAN": 22.3, "PBEsol": 27.9, "LDA": 30.5, "HSE06": 24.9}, {"member": "n = 2 (Al30Sc16Zn2N46O2)", "r²SCAN+rVV10": 25.5, "r²SCAN": 23.8, "PBEsol": 29.0, "LDA": 31.1, "HSE06": 26.3}, {"member": "n = 4 (Al28Sc16Zn4N44O4)", "r²SCAN+rVV10": 24.9, "r²SCAN": 23.8, "PBEsol": 27.9, "LDA": 29.3, "HSE06": 25.6}], "agreement": {"margin": 0.15, "all methods": {"on_each_member's_sign": {"agree": 4, "disagree": 0}, "on_each_pair's_order": {"agree": 4, "disagree": 1, "too_close_to_tell": 1}}, "r²SCAN against r²SCAN+rVV10": {"on_each_member's_sign": {"agree": 4, "disagree": 0}, "on_each_pair's_order": {"agree": 5, "disagree": 0, "too_close_to_tell": 1}, "mean_difference": -1.65, "mean_absolute_difference_as_percent_of_the_mean_size": 6.9, "mean_absolute_difference_in_changes_between_members_as_percent_of_their_mean_size": 21.4}, "PBEsol against r²SCAN+rVV10": {"on_each_member's_sign": {"agree": 4, "disagree": 0}, "on_each_pair's_order": {"agree": 5, "disagree": 0, "too_close_to_tell": 1}, "mean_difference": 3.25, "mean_absolute_difference_as_percent_of_the_mean_size": 13.6, "mean_absolute_difference_in_changes_between_members_as_percent_of_their_mean_size": 14.3}, "LDA against r²SCAN+rVV10": {"on_each_member's_sign": {"agree": 4, "disagree": 0}, "on_each_pair's_order": {"agree": 5, "disagree": 1}, "mean_difference": 5.38, "mean_absolute_difference_as_percent_of_the_mean_size": 22.4, "mean_absolute_difference_in_changes_between_members_as_percent_of_their_mean_size": 37.9}, "HSE06 against r²SCAN+rVV10": {"on_each_member's_sign": {"agree": 4, "disagree": 0}, "on_each_pair's_order": {"agree": 6, "disagree": 0}, "mean_difference": 0.6, "mean_absolute_difference_as_percent_of_the_mean_size": 2.5, "mean_absolute_difference_in_changes_between_members_as_percent_of_their_mean_size": 10.0}}}, {"quantity": "the wurtzite phase's C33, in GPa", "methods_and_checks": ["DFT, for one domain at 0 K, from structures that the learned potential PET-MAD proposed. Each functional has its own relaxations. Against measurements, the stiffness of stress-free cells in r²SCAN+rVV10 had errors of −16 to +14% (19 values) in AlN and its alloys."], "members": [{"member": "n = 0 (Al32Sc16N48)", "r²SCAN+rVV10": 209.0, "r²SCAN": 213.0, "PBEsol": 185.0, "LDA": 187.0, "HSE06": 208.0}, {"member": "n = 1 (Al31Sc16ZnN47O)", "r²SCAN+rVV10": 196.0, "r²SCAN": 201.0, "PBEsol": 172.0, "LDA": 174.0, "HSE06": 194.0}, {"member": "n = 2 (Al30Sc16Zn2N46O2)", "r²SCAN+rVV10": 191.0, "r²SCAN": 194.0, "PBEsol": 168.0, "LDA": 172.0, "HSE06": 188.0}, {"member": "n = 4 (Al28Sc16Zn4N44O4)", "r²SCAN+rVV10": 185.0, "r²SCAN": 186.0, "PBEsol": 164.0, "LDA": 171.0, "HSE06": 181.0}], "agreement": {"margin": 1.5, "all methods": {"on_each_member's_sign": {"agree": 4, "disagree": 0}, "on_each_pair's_order": {"agree": 5, "disagree": 0, "too_close_to_tell": 1}}, "r²SCAN against r²SCAN+rVV10": {"on_each_member's_sign": {"agree": 4, "disagree": 0}, "on_each_pair's_order": {"agree": 6, "disagree": 0}, "mean_difference": 3.25, "mean_absolute_difference_as_percent_of_the_mean_size": 1.7, "mean_absolute_difference_in_changes_between_members_as_percent_of_their_mean_size": 16.9}, "PBEsol against r²SCAN+rVV10": {"on_each_member's_sign": {"agree": 4, "disagree": 0}, "on_each_pair's_order": {"agree": 6, "disagree": 0}, "mean_difference": -23.0, "mean_absolute_difference_as_percent_of_the_mean_size": 11.8, "mean_absolute_difference_in_changes_between_members_as_percent_of_their_mean_size": 13.0}, "LDA against r²SCAN+rVV10": {"on_each_member's_sign": {"agree": 4, "disagree": 0}, "on_each_pair's_order": {"agree": 5, "disagree": 0, "too_close_to_tell": 1}, "mean_difference": -19.2, "mean_absolute_difference_as_percent_of_the_mean_size": 9.9, "mean_absolute_difference_in_changes_between_members_as_percent_of_their_mean_size": 35.1}, "HSE06 against r²SCAN+rVV10": {"on_each_member's_sign": {"agree": 4, "disagree": 0}, "on_each_pair's_order": {"agree": 6, "disagree": 0}, "mean_difference": -2.5, "mean_absolute_difference_as_percent_of_the_mean_size": 1.3, "mean_absolute_difference_in_changes_between_members_as_percent_of_their_mean_size": 13.0}}}]}